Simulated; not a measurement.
{"formula": "La3MoO7", "space_group": "P2_12_12_1", "property": "altermagnetism and spin splitting", "method": {"name": "r²SCAN+U (U = 2.7 eV on Mo)", "program": "dft", "known_error": "Its classing of a given order agreed with a second analysis for all 137 antiferromagnets in our tests, and r²SCAN overstated the largest splitting by 40% in the one metal that we set against photoemission (Yang et al., arXiv:2405.12575)."}, "notes": ["The splittings leave out spin–orbit coupling, and are between each band and the same band of the other spin at its k-point. Bands are paired in order of energy, which understates a splitting where they cross.", "A mean splitting is over a k-mesh with points where symmetry allows no splitting, which in our tests made it typically 5% too low, and can hide most of a small one.", "The search can miss an order that alternates from cell to cell, which would be no altermagnet. In our tests on 166 altermagnets that such a search had put below all other sorts of order, a missed one cut that lead by over 25% in a quarter of them, and lay below the altermagnet in two.", "The remaining notes are on the crystal's structure and ground state.", "The gap in r²SCAN+U may be too narrow, but a U on Mo or W can also open a gap in a crystal that is really a metal.", "r²SCAN+U can choose the wrong magnetic order, or give one to a crystal that really has none.", "A U can give moments to a compound with one d electron that really has none, as it does the metal SrVO₃, and VO₂, whose ions really pair."], "caution": "Some of these results are doubtful; see the notes after them.", "values": {"is_altermagnet": true, "largest_spin_moment_within_a_sphere_μB": 0.49, "wave_type": "d", "mean_splitting_in_the_top_1_eV_of_filled_states_eV": 0.001, "mean_splitting_in_the_bottom_1_eV_of_empty_states_eV": 0.003, "largest_splitting_in_those_filled_states_eV": 0.005, "is_clearly_below_other_sorts_of_order": false, "best_other_order_less_best_altermagnet_meV_per_magnetic_atom": 0.3}, "structure": {"cell": {"a": 7.652, "b": 7.738, "c": 11.098}, "sites": [["La", "4a", 0.0294, 0.0093, 0.2462], ["La", "4a", 0.1919, 0.2539, 0.5198], ["La", "4a", 0.2012, 0.2445, 0.9656], ["Mo", "4a", 0.0028, 0.4988, 0.7499], ["O", "4a", 0.0105, 0.7617, 0.3813], ["O", "4a", 0.039, 0.748, 0.118], ["O", "4a", 0.0758, 0.2555, 0.7422], ["O", "4a", 0.1279, 0.5534, 0.6113], ["O", "4a", 0.175, 0.9653, 0.6293], ["O", "4a", 0.1922, 0.5313, 0.8695], ["O", "4a", 0.2112, 0.9623, 0.871]], "relaxed_in": "r²SCAN+U (U = 2.7 eV on Mo)", "starting_structure": "a calculated one from the Materials Project"}, "ground_state": {"method": "r²SCAN+U", "program": "dft", "energy_above_hull_meV_per_atom": 0, "magnetic_order": "antiferromagnetic"}, "notes_on_the_results": {"notes": ["In the calculated order, spins are opposed in all of the Mo–Mo pairs at 3.87 Å. The real crystal's pattern can be another.", "It is an altermagnet, of d-wave type. No translation or inversion takes one spin's atoms to the other's, but a twofold screw rotation does. So the two spins' bands are split, with a sign that changes across two surfaces through Γ. Of the orders that were searched, the best that isn't an altermagnet lies within 0.5 meV per Mo of it, which is too close to rank. That compares the best order of each sort on the structure and k-points of the search's rougher runs, and so leaves out what each gains by relaxing. Some planes of its magnetic atoms lie 6.3 Å apart, and with the spins reversed in every other period across those it would be no altermagnet. With no atom moved, that order lies within 0.5 meV per Mo of it, which is too close to rank. The energy that is given for the best other order counts that one too."]}, "run_times": {"this_property": ["r²SCAN+U single point, 2 runs (spin-polarised): 52 s (44 atoms, 18 k-points) and 2.7 min (88 atoms, 9 k-points) on 16 vCPUs (AMD EPYC)."]}}